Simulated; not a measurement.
{"formula": "Sc5ZnSn3", "space_group": "P6_3/mcm", "property": "relaxed structure and formation energy", "method": {"name": "r²SCAN", "program": "dft", "known_error": "On alloys and other crystals with few anions or none in our tests, it missed measured formation enthalpies by 0.05 eV per atom and volumes by 1.5% on average. Its competing phases and elements may have used any of our builds. Put on one zero, their energies agreed within 0.13 meV per atom in nine of ten, but about one magnetic run in fifty ended in another state."}, "notes": ["A learned potential took the relaxation's first steps, and DFT finished it. No distortion of lower symmetry was looked for, except any that an order of spins or orbitals brings, so the crystal may be unstable against one.", "The values with spin–orbit coupling rest on a further run, with no atom moved. All the others leave it out.", "The hull is built from a list of measured and predicted phases of these elements, in the same method. Most of those were relaxed by a learned potential and then loosely by DFT, which in a few left the potential's cell as it was.", "In our tests the cohesive energies of 22 transition metals missed by 0.4 eV per atom on average, and a compound carries its elements' errors in proportion.", "The states at the Fermi level are averaged over about 0.1 eV.", "A label such as Sc1 counts that element's sites, in the structure's order.", "The formation energy is relative to hcp Sc (ferromagnetic in r²SCAN, unlike the real metal; the moments lower that metal by about 40 meV per Sc atom), hcp Zn and grey Sn.", "Our list of phases has no other structure of this formula, so none was compared.", "r²SCAN puts grey tin, the reference for Sn, about 0.1 eV per atom too far below white tin, the metal (against the real difference in Mehl et al., arXiv:2010.07168). So a metal's formation energy can be about 0.1 eV too high for each Sn atom, as our fit to measured intermetallics also finds, with a wide scatter. That changes its energy above the hull only where elemental Sn is a competing phase."], "values": {"formation_energy_eV_per_atom": -0.689, "energy_above_hull_meV_per_atom": 1, "cohesive_energy_eV_per_atom": 4.18, "band_gap_eV": 0.0, "states_at_fermi_level_per_eV_per_atom": 0.72, "unenhanced_sommerfeld_coefficient_mJ_per_K2_per_mol_of_atoms": 1.69, "density_g_per_cm3": 5.45, "volume_Å3_per_atom": 21.87, "magnetic_order": "none", "formation_energy_with_spin_orbit_eV_per_atom": -0.69, "band_gap_with_spin_orbit_eV": 0.0, "states_at_fermi_level_with_spin_orbit_per_eV_per_atom": 0.72, "dimensions_of_bonding": 3, "is_polar": false, "nearest_neighbours_Å": {"Sc–Zn": 2.77, "Sc–Sn": 2.93, "Sc–Sc": 3.07}, "neighbours": {"Sc1": "8 Sc (2 at 3.07 and 6 at 3.54 Å) and 6 Sn at 3.09 Å", "Sc2": "2 Zn at 2.77 Å, 5 Sn (2 at 2.93, 1 at 3.01 and 2 at 3.23 Å) and 4 Sc at 3.54 Å", "Zn": "6 Sc at 2.77 Å and 2 Zn at 3.07 Å", "Sn": "9 Sc at 2.93 to 3.23 Å"}, "shortest_distances_of_other_pairs_Å": {"Zn–Sn": 3.63, "Sn–Sn": 3.68}, "lowest_mixture_of_other_formulas": [{"formula": "Sc5Sn3", "space_group": "P6_3/mcm", "share_of_atoms": 0.677, "formation_energy_eV_per_atom": -0.753, "structure_is_from": "the Materials Project"}, {"formula": "Sc6Sn5", "space_group": "Ibam", "share_of_atoms": 0.175, "formation_energy_eV_per_atom": -0.729, "structure_is_from": "the Materials Project"}, {"formula": "ScZn3", "space_group": "Pnma", "share_of_atoms": 0.148, "formation_energy_eV_per_atom": -0.359, "structure_is_by_analogy": true}], "energy_above_that_mixture_meV_per_atom": 1}, "structure": {"cell": {"a": 8.604, "c": 6.141}, "sites": [["Sc", "4d", "1/3", "2/3", 0], ["Sc", "6g", 0.2675, 0, 0.25], ["Zn", "2b", 0, 0, 0], ["Sn", "6g", 0.6174, 0, 0.25]], "relaxed_in": "r²SCAN", "before_relaxation": {"source": "a guess, made by putting other elements into another crystal's structure, and relaxing or resizing it with learned potentials", "space_group": "P6_3/mcm", "cell": {"a": 8.59, "c": 6.17}, "sites": [["Sc", "4d", "1/3", "2/3", 0], ["Sc", "6g", 0.2637, 0, 0.25], ["Zn", "2b", 0, 0, 0], ["Sn", "6g", 0.6153, 0, 0.25]]}}, "notes_on_the_results": {"notes": ["The relaxed crystal is itself among the listed phases, one built by analogy with a form of Zr₅ZnSn₃.", "No lower state came from starting with parallel or opposed spins."]}, "run_times": {"relaxation_and_ground_state": ["The learned potential PET-MAD, first guess at the structure, which DFT may not use (18 atoms): 18 s on 4 vCPUs (AMD EPYC).", "r²SCAN single point, 2 runs (18 atoms): 16 s (175 k-points, light settings) and 50 s (36 k-points, spin-polarised) on 4 vCPUs (AMD EPYC).", "r²SCAN single point, 9 runs (18 atoms): from 12 s to 33 s (both of those: 175 k-points, spin-polarised, light settings) on 16 vCPUs, summing to 2.9 min.", "r²SCAN relaxation (18 atoms, 150 k-points, 5 steps): 16 s on 16 vCPUs (AMD EPYC).", "r²SCAN single point with band energies (18 atoms, 175 k-points, bands at 78 k-points): 16 s on 16 vCPUs (Intel Xeon).", "r²SCAN single point with density of states (18 atoms, 80 k-points, 640-point k-mesh for the density of states): 14 s on 16 vCPUs (AMD EPYC).", "r²SCAN+SOC single point with density of states (18 atoms, 80 k-points, 640-point k-mesh for the density of states): 43 s on 16 vCPUs (AMD EPYC).", "Together these used 76 vCPU-minutes."]}}